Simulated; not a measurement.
{"film": "borosilicate glass with four B to 15 Si", "guest": "W", "charge": "+1", "method": "Plane-wave PAW DFT in our DFT code, at Γ, in fixed periodic cells with one added atom of the guest. Many starts were proposed by a learned potential, and r²SCAN found every structure here, with a cutoff of 330 eV, coarse grids and a held total spin. Energies are single points at those structures, with a free spin and the program's search for lower electronic states, in r²SCAN, r²SCAN+rVV10 and PBEsol at 570 eV, and in HSE06 and DD-PBE0 at 510 eV. (The cutoffs are smooth, and the program's warnings quote their upper ends, 10% higher.) Another method may prefer another site, spin or path than r²SCAN's. DD-PBE0 is PBE0 with 1/ε∞ of exact exchange, here 0.47. A full shell with a wide gap was tested for a magnetic state only in r²SCAN. There is no spin–orbit coupling, and no thermal or zero-point term. A cell's highest filled and lowest empty Kohn–Sham levels are given where they lie at the guest, shifted for its images, which can put them outside the gap.", "cells": "The film is modelled by 5 periodic cells, with no surface, which were chosen from 12 for a low energy and a wide gap. Each was built from chosen groups, with no dangling bond, by Wooten, Winer and Weaire's bond switching on our own rough springs, at a chosen 2.12 g/cm³, so its chemistry is assumed, and a deposited film has more defects. The learned potential PET-MAD-S 1.6 then relaxed each, with or without a brief anneal, and kept whichever of 40 or more local disturbances lowered it, and r²SCAN+rVV10 relaxed it to zero stress. This record uses 2 of them.", "check_against_measurements": "This film and charge haven't been checked. In the method's main check, which it missed, singly charged ions' barriers in SiO₂ and As₂Se₃ were about a quarter too low. Six looser comparisons were from 56% too low to 31% too high, and four disputed or doubtful measurements were missed by factors of 2 to 9.", "known_errors": "Cells' barriers scatter by a median 21% of their mean. A missed chain leaves a barrier too high, and a missed site too low. Searched twice as hard from another seed, 11 barriers under 2.8 eV moved by a mean of 7% (37% at worst). Higher ones are usually too high: 11 moved by a mean of 12% (39% at worst), mostly downwards. The RPA, at r²SCAN's structures, differed from 113 full shells' barriers by a mean of 4%, and VASP's r²SCAN from 14 barriers by 1%. In cells four times as large, 9 barriers at charge +1 moved by a mean of 1.4%, and 3 other saddles weren't found again. Real films have rarer and deeper traps, and other defects, than a few small cells do.", "film_alone": {"atoms_in_a_cell": {"Si": 30, "B": 8, "O": 72}, "density_g_per_cm3": 2.11, "r²SCAN_permittivity_at_Γ_as_a_median_of_three_cells": {"static": 3.62, "optical": 2.11}, "gap_at_Γ_eV": {"r²SCAN": 6.36, "r²SCAN+rVV10": 6.22, "PBEsol": 5.68, "HSE06": 7.48, "DD-PBE0": 10.54}}, "definitions": "A cell's barrier is the highest top on the lowest chain of hops found that takes the guest from its lowest site to a site at least 10 Å away, and counts from the lowest site. The search, in r²SCAN, pulled the guest from the low sites in many directions, ran elastic bands between some of them, converged the saddles that mattered, and relaxed to both sides of each. The other methods were run only at the first site and r²SCAN's one or two highest tops, so they can miss their own highest. It's that atom's own barrier, with no field and no other defect. The charge is the whole cell's, and the barrier has no correction for its images. The film's strain energy is that of its atoms as they stand, with the guest taken away, over the untouched film. Its lasting change compares the last site with the first, each emptied and relaxed. Two of the film's atoms count as bonded up to 0.33 Å over their covalent radii's sum, unless both are Si, Ge, B or P and they share two or more N, O or C neighbours. A bond is listed as broken or made only if their distance also changes by over 0.5 Å, and a metal's contacts with metals, Si or Ge aren't listed.", "this_charge's_mean_energy_over_the_stablest_at_mid-gap_eV": {"r²SCAN": 0.49, "HSE06": 0.2}, "methods_spread_percent_of_r²SCAN's": 33, "methods_agree_on_the_cells'_order": true, "rates": {"about": "log₁₀ of the rate a second of such a move, from each method's mean barrier, with an assumed prefactor of 10¹³ a second, no field, and the film and the charge unchanged. An error of 0.2 eV is 1.5 powers of ten at 400 °C.", "100 °C": {"r²SCAN": -13.1, "r²SCAN+rVV10": -12.9, "PBEsol": -17.4, "HSE06": -12.1, "DD-PBE0": -8.9, "r²SCAN's_slowest_and_fastest_cells": [-14.9, -11.2]}, "400 °C": {"r²SCAN": -1.4, "r²SCAN+rVV10": -1.4, "PBEsol": -3.8, "HSE06": -0.9, "DD-PBE0": 0.9, "r²SCAN's_slowest_and_fastest_cells": [-2.5, -0.4]}}, "by_cell": {"cell 1": {"search": "4 paths that a learned potential proposed, 294 pulls (30 of them drawing together atoms of the film that had lost a bond) and 16 bands met 237 sites and 31 converged saddles, in 22,312 force calls, of which the last 4,802 gained little or nothing.", "r²SCAN": {"lowest_site": {"film's_bonds_changed": {"broken": {"Si–O": 1, "B–O": 1}}, "neighbours_Å": "O 1.68, B 2.12, O 2.27, O 2.37, Si 2.51", "guest's_Bader_charge_e": 1.57, "cell's_moment_μB": 1.0, "guest's_Hirshfeld_moment_μB": 0.76, "highest_filled_level": {"over_the_film's_valence_edge_eV": 1.06, "share_on_the_guest": 0.62}, "lowest_empty_level": {"over_the_film's_valence_edge_eV": 2.96, "share_on_the_guest": 0.54}, "film's_strain_energy_eV": 10.77}, "highest_top": {"distance_from_the_lowest_site_Å": 1.8, "film's_bonds_changed_since_then": {"made": {"Si–O": 1, "B–O": 1}}, "neighbours_Å": "O 2.13, O 2.16, B 2.35, O 2.39", "guest's_Bader_charge_e": 1.14, "cell's_moment_μB": 3.0, "guest's_Hirshfeld_moment_μB": 2.65, "highest_filled_level": {"over_the_film's_valence_edge_eV": 1.96, "share_on_the_guest": 0.48}, "lowest_empty_level": {"over_the_film's_valence_edge_eV": 3.69, "share_on_the_guest": 0.69}, "film's_strain_energy_eV": 2.5, "atoms_within_3.6_Å_of_the_guest_xyz": "O -0.50 2.05 0.29; O -1.86 -1.07 -0.30; B -0.32 2.00 -1.19; O 2.08 -1.17 -0.08; O 2.52 1.09 1.02; B -1.83 -1.58 -1.65; O 1.00 2.25 -1.62; Si 3.11 -0.44 1.04; O -1.82 -1.87 2.11; O -1.39 2.54 -1.90; B 2.34 -2.48 -0.60; Si -2.85 -1.81 0.88; O -1.24 -2.80 -1.77; O 1.29 -3.14 -1.12"}, "hops": [{"top_eV": 1.64, "top_is": "the highest point of a pull or a band, as no saddle converged", "neighbours_at_the_top_Å": "O 1.68, B 2.09, Si 2.47, O 2.51", "next_site_eV": 0.17, "neighbours_there_Å": "O 1.68, B 2.19, O 2.25, O 2.31, Si 2.55", "guest_moves_Å": 0.4, "film's_largest_move_Å": 1.0}, {"top_eV": 1.29, "top_is": "the highest point of a pull or a band, as no saddle converged", "neighbours_at_the_top_Å": "O 1.81, O 2.11, B 2.15, O 2.25", "next_site_eV": 0.57, "neighbours_there_Å": "O 1.83, B 2.12, O 2.14, O 2.49", "guest_moves_Å": 0.6, "film's_largest_move_Å": 1.5, "lesser_sites_passed": 1}, {"top_eV": 1.8, "top_is": "the highest point of a pull or a band, as no saddle converged", "neighbours_at_the_top_Å": "O 2.13, O 2.16, B 2.35, O 2.39", "next_site_eV": 0.55, "neighbours_there_Å": "O 1.83, O 2.10, B 2.18", "guest_moves_Å": 1.6, "film's_largest_move_Å": 1.1, "lesser_sites_passed": 3}, {"top_eV": 1.73, "neighbours_at_the_top_Å": "B 2.11, O 2.11, O 2.12, O 2.29, O 2.47", "next_site_eV": 0.56, "neighbours_there_Å": "O 1.84, O 2.12, B 2.19, O 2.56", "guest_moves_Å": 5.1, "film's_largest_move_Å": 1.2, "lesser_sites_passed": 6}, {"top_eV": 1.62, "neighbours_at_the_top_Å": "O 2.18, O 2.26, O 2.68", "next_site_eV": 0.6, "neighbours_there_Å": "O 2.19, O 2.21, O 2.63", "guest_moves_Å": 3.5, "film's_largest_move_Å": 1.2, "lesser_sites_passed": 3}, {"top_eV": 1.13, "neighbours_at_the_top_Å": "O 2.13", "next_site_eV": 1.06, "neighbours_there_Å": "O 2.40, O 2.41", "guest_moves_Å": 1.8, "film's_largest_move_Å": 0.4, "lesser_sites_passed": 1}], "film's_bonds_changed_at_the_end": {"made": {"Si–O": 1, "B–O": 1}}, "lasting_change_in_the_film_eV": 0.0}}}, "doubts": ["Some of these results are doubtful; see the notes after them."], "notes_on_the_results": {"doubts": ["At the highest top in cell 1, the state in r²SCAN, r²SCAN+rVV10, PBEsol, HSE06 and DD-PBE0 has a moment of about 3 μB, but the structure was found with 1.", "The highest top in cell 1 is the highest point of a pull or a band, as no saddle converged, so it's rough.", "In cell 1 the single points put the barrier far from the search's own, so an electronic state probably differs.", "At the highest top in cell 2, the state in r²SCAN, r²SCAN+rVV10, HSE06 and DD-PBE0 has a moment of about 5 μB, but the structure was found with 3.", "At the highest top in cell 2, the program questions the state or energy in r²SCAN, r²SCAN+rVV10 and PBEsol (changed_orbitals)."]}, "run_times": ["further relaxations at one charge, in r²SCAN at the searches' cutoff, in our DFT code, 2 runs (111 atoms): 333 to 394 s each on one H100.", "a stretch of the search for hops, in r²SCAN at the searches' cutoff, in our DFT code, 5 runs (111 atoms): 871 to 4,230 s each on one H100.", "searches for saddles and their ends with a learned potential, and not DFT, 4 runs (111 atoms): 430 to 691 s each on one shared H100.", "saddles from proposed paths, in r²SCAN at the searches' cutoff, in our DFT code, 2 runs (111 atoms): 715 to 1,085 s each on one H100.", "bands that could complete a lower chain, in r²SCAN at the searches' cutoff, in our DFT code, 2 runs (111 atoms): 321 to 404 s each on one H100.", "single points in r²SCAN, with the search for lower states, in our DFT code, 6 runs (110 to 111 atoms): 219 to 958 s each on 8 vCPUs (AMD EPYC 9755).", "single points in r²SCAN, then r²SCAN+rVV10, then PBEsol, with the search for lower states, in our DFT code, 6 runs (111 atoms): 195 to 496 s each on 8 vCPUs (AMD EPYC 9755).", "single points in HSE06, then DD-PBE0, with the search for lower states, in our DFT code, 6 runs (111 atoms): 25 to 45 s each on one H100.", "relaxations of the film with the guest taken out, in r²SCAN at the searches' cutoff, in our DFT code, 2 runs (110 atoms): 426 to 542 s each on 4 vCPUs (AMD EPYC 9755)."]}